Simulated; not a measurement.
{"formula": "C10H13AgO2S2", "space_group": "P-1", "property": "band gap under pressure", "method": {"name": "r²SCAN+rVV10, from cells of slightly less and more volume with the shape and atoms relaxed, at 0 K", "program": "dft", "known_error": "In our tests of r²SCAN on nine mostly stiff crystals without moments, the gap's dE/d ln V was on average 1.0 eV from the measured one and its dE/dP 7 meV per GPa, though a soft crystal's error per GPa can be many times that."}, "notes": ["Its molecules, chains or layers are only weakly bound to one another, so the modulus, and any slope per GPa, is rough.", "The remaining notes are on the crystal's structure and ground state.", "r²SCAN+rVV10 puts Cu's and Ag's filled d levels too high, so such a compound's gap is typically 0.6 to 1.1 eV too narrow, and can close."], "structure": {"cell": {"a": 6.802, "b": 7.504, "c": 12.241, "alpha": 77.03, "beta": 86.63, "gamma": 74.23}, "sites": [["Ag", "2i", 0.085, 0.1521, 0.4577], ["H", "2i", 0.0948, 0.2737, 1.0113], ["H", "2i", 0.1577, 0.2046, 0.8211], ["H", "2i", 0.1513, 0.3852, 0.1768], ["H", "2i", 0.1909, 0.3939, 0.6376], ["H", "2i", 0.2418, 0.7169, 0.8988], ["H", "2i", 0.3031, 0.5149, 0.5191], ["H", "2i", 0.338, 0.1622, 0.2133], ["H", "2i", 0.4091, 0.9262, 0.6281], ["H", "2i", 0.4135, 0.3788, 0.1584], ["H", "2i", 0.451, 0.8454, 0.1894], ["H", "2i", 0.4333, 0.8075, 0.5146], ["H", "2i", 0.4559, 0.3821, 0.6401], ["H", "2i", 0.5162, 0.7781, -0.0009], ["C", "2i", 0.0257, 0.751, 0.0327], ["C", "2i", 0.0102, 0.2104, 0.861], ["C", "2i", 0.1055, 0.8639, 0.3113], ["C", "2i", 0.1431, 0.8235, 0.196], ["C", "2i", 0.2151, 0.746, 0.9821], ["C", "2i", 0.3056, 0.4718, 0.6104], ["C", "2i", 0.3046, 0.3139, 0.2099], ["C", "2i", 0.3326, 0.8191, 0.1446], ["C", "2i", 0.3686, 0.7804, 0.0383], ["C", "2i", 0.4401, 0.7884, 0.6056], ["O", "2i", 0.0665, 0.1432, 0.6448], ["O", "2i", 0.2448, 0.9038, 0.3567], ["S", "2i", 0.2391, 0.6816, 0.6678], ["S", "2i", 0.3062, 0.3529, 0.3496]], "relaxed_in": "r²SCAN+rVV10", "starting_structure": "a measured one from the Crystallography Open Database"}, "values": {"gap_slope_with_pressure_meV_per_GPa": -166, "gap_slope_with_log_volume_eV": 1.81, "least_direct_gap_slope_with_log_volume_eV": 1.87, "hydrostatic_bulk_modulus_GPa": 11.0}, "ground_state": {"method": "r²SCAN+rVV10", "program": "dft", "energy_above_hull_meV_per_atom": 154, "band_gap_eV": 2.78, "magnetic_order": "none"}, "notes_on_the_results": {"notes": ["With 2% less and more volume (steps of 0.02 in ln V), and the shape and atoms relaxed, the pressure changes by +0.24 and −0.20 GPa, which is a bulk modulus of 11.0 GPa. Each 1% of volume changes a by 0.36%, b by 0.31% and c by 0.28%, and the angles too.", "The r²SCAN+rVV10 gap changes by −35 meV when squeezed and by +38 meV when stretched, so dE/d ln V is 1.81 eV and dE/dP is −165.6 meV per GPa.", "The least direct gap changes by −35 meV when squeezed and by +40 meV when stretched, so its dE/d ln V is 1.87 eV and its dE/dP is −170.3 meV per GPa."]}, "run_times": {"this_property": ["r²SCAN+rVV10 relaxation in a fixed cell, 11 runs (56 atoms, 90 k-points): from 29 s (1 step) to 2.3 min (10 steps) on 16 vCPUs (AMD EPYC), summing to 17 min.", "r²SCAN+rVV10 single point with band energies, 3 runs (56 atoms, 18 k-points): from 18 s (bands at 43 k-points) to 23 s (bands at 63 k-points) on 16 vCPUs (AMD EPYC), summing to 61 s.", "Together these used 4.8 vCPU-hours."]}}